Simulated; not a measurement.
{"formula": "La3Mg2Ag3In", "space_group": "Amm2", "property": "electric field gradients and quadrupole couplings", "method": {"name": "r²SCAN", "program": "dft", "known_error": "In our tests on 74 crystals, 83 quadrupole couplings of various elements lay typically 10% from the measured ones, and within 25% four times in five, though small ones can be far off."}, "notes": ["The gradients are for atoms at rest. Vzz is the tensor's principal value of largest size. A coupling is the size of eQVzz/h, for the isotope's tabulated quadrupole moment Q (Stone, IAEA, INDC(NDS)-0833, 2021). A site's number counts its element's sites in the structure's order.", "Spin–orbit coupling is left out, which can move the gradients at and beside In. In our tests it moved some heavy elements' by next to nothing, and Bi's in Bi₂Se₃ by over half."], "caution": "Some of these results are doubtful; see the notes after them.", "values": {"sites": {"La1": {"Vzz_1e21_V_per_m2": 8.05, "asymmetry": 0.31, "isotope": "139La", "quadrupole_coupling_size_MHz": 40.1, "highest_NQR_line_MHz": 8.51}, "La2": {"Vzz_1e21_V_per_m2": -4.46, "asymmetry": 0.91, "isotope": "139La", "quadrupole_coupling_size_MHz": 22.2, "highest_NQR_line_MHz": 4.34}, "Mg": {"Vzz_1e21_V_per_m2": 0.27, "asymmetry": 0.62, "isotope": "25Mg", "quadrupole_coupling_size_MHz": 1.32, "highest_NQR_line_MHz": 0.371}, "Ag1": {"Vzz_1e21_V_per_m2": -3.46, "asymmetry": 0.16}, "Ag2": {"Vzz_1e21_V_per_m2": 8.64, "asymmetry": 0.33}, "In": {"Vzz_1e21_V_per_m2": 4.83, "asymmetry": 0.21, "Vzz_axis": "along c", "isotope": "115In", "quadrupole_coupling_size_MHz": 90.2, "highest_NQR_line_MHz": 15.0}}}, "structure": {"cell": {"a": 4.492, "b": 13.354, "c": 7.819}, "sites": [["La", "2a", 0, 0, 0], ["La", "4d", 0, 0.2039, 0.3639], ["Mg", "4e", 0.5, 0.1173, 0.6906], ["Ag", "2a", 0, 0, 0.5851], ["Ag", "4e", 0.5, 0.1682, 0.0695], ["In", "2b", 0.5, 0, 0.3374]], "relaxed_in": "r²SCAN", "starting_structure": "a calculated one, made by putting other elements into a structure from the Materials Project or the Crystallography Open Database and relaxing it with the learned potential PET-OMat"}, "ground_state": {"method": "r²SCAN", "program": "dft", "energy_above_hull_meV_per_atom": 9, "magnetic_order": "none"}, "notes_on_the_results": {"notes": ["By Löwdin's projections, In's p orbital along the axis of Vzz holds 0.98 electrons, and the two across it 0.94 each on average. These counts move charge from anions to cations, so they compare only between sites with like neighbours, and to about 0.03 electron. In our tests an imbalance of under 0.2 electron followed the gradient poorly.", "At La1, La2, Mg, Ag1 and Ag2, a coarser mesh of k-points may change the gradient by up to a quarter, or by 0.04 × 10²¹ V/m² where it is small.", "Where the asymmetry is near 1, Vzz's sign and axis say little."]}, "run_times": {"this_property": ["r²SCAN single point with electric field gradients, 2 runs (9 atoms): 23 s (768 k-points) and 49 s (1,792 k-points) on 16 vCPUs (AMD EPYC).", "r²SCAN single point (9 atoms, 384 k-points): 66 s on 4 vCPUs (AMD EPYC).", "Together these used 24 vCPU-minutes."]}}